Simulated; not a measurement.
{"reaction": "Ir(CO)4 → Ir(CO)3 + CO", "what": "Loss of CO from tetracarbonyliridium as a neutral molecule, in the gas", "ligands": {"CO": "carbonyl"}, "about": "Each species is calculated as one uncharged molecule in vacuum, in its lowest form found, whatever its form in a real solid, liquid or vapour. Molecules are chosen to fill series, and some have never been made.", "series": ["Loss of CO from M(CO)4 as a neutral molecule, in the gas"], "method": {"program": "The DFT code, in Gaussian basis sets, with all electrons and scalar relativity (X2C).", "structures": "Shapes, conformers and spins were searched with the learned potential OrbMol-v2. The lowest few of each spin were then relaxed in PBE0-D3(BJ), which also gave the harmonic vibrations. That used x2c-TZVPPall on C and H, and the energies' basis on other atoms.", "energies": "Single points on those structures, each with a search for lower electronic states, in x2c-TZVPPall (quadruple zeta from K on) with added diffuse functions, and with no counterpoise correction. Open shells are unrestricted, and so is a singlet where that lowers it. Each species has the spin that is lowest in ωB97M-V, which is the main method. ωB97M(2) is a double hybrid. Its second-order term can fail badly for a partly filled d shell, above all in the first row.", "CCSD(T)": "On restricted Hartree–Fock orbitals, in x2c-TZVPPall, plus MP2's change on going to x2c-QZVPPall with added diffuse functions. Hf to Hg instead have cc-pwCVTZ-PP and cc-pwCVQZ-PP, with core potentials. The valence is correlated, with any shells just under it, and the rest is frozen. It isn't extrapolated to a complete basis.", "thermal_terms": "An ideal gas at 1 bar, of rigid rotors with PBE0-D3(BJ)'s unscaled harmonic vibrations. The entropy of modes under about 100 cm⁻¹ is damped by Grimme's formula. Only one conformer counts, so entropies and free energies of floppy molecules are rough. All the methods share these terms, and the spin–orbit shift.", "charges_and_bond_orders": "Intrinsic charges and spin populations come from the DFT code's own form of intrinsic atomic orbitals, and bond orders are Wiberg–Mayer indices in similar orbitals.", "spin_orbit_coupling": "Its shift is that of self-consistent two-component PBE0, in a triple-zeta basis with spin–orbit core potentials on heavy atoms. A light degenerate radical has its first-order lowering instead, and a free F, Cl or Br atom has its hydride's shift plus that lowering (an atom's from the DFT code's built-in PBE atom)."}, "check_against_measurements": "This reaction counts as unchecked, as the check had too few cases like it. On 25 measured binding enthalpies of neutral ligands (mostly CO on transition metals, and amines and ethers on group 13), ωB97M-V is off by a mean of 13 kJ/mol (12%), and misses the marks that were set beforehand.", "check_of_the_search": "Of 139 random reactions that were searched again, with 2.5 times the effort and other random starts, 0 of 263 species and 2 of 32 saddles came out over 4 kJ/mol lower. The largest fall in a barrier was 41 kJ/mol (13%). The reaction enthalpies moved by a mean of 0.1 kJ/mol (0.04%). That leaves out 1 whose repeat hadn't ended.", "products_less_reactants": {"enthalpy_at_298_K_kJ_per_mol": {"ωB97M-V": 123.0, "PBE0-D3(BJ)": 147.0, "r²SCAN-D4": 152.8, "ωB97M(2)": 129.2, "CCSD(T)": 116.1}, "agreement": "The 5 values agree on its sign. They span 37 kJ/mol, or 30% of ωB97M-V's.", "its_parts_kJ_per_mol": {"ωB97M-V electronic energy": 130.9, "spin–orbit shift": -1.3, "PBE0-D3(BJ) zero-point energy": -9.6, "heating to 298 K": 3.0}, "PBE0-D3(BJ)_entropy_at_298_K_J_per_mol_K": 163, "ωB97M-V_Gibbs_energy_at_1_bar_kJ_per_mol": {"298 K": 74, "500 K": 40, "700 K": 7}, "D3(BJ)_dispersion's_part_of_PBE0's_value_kJ_per_mol": 7.6}, "the_broken_bond_in_PBE0-D3(BJ)": {"ligand": "CO", "distances_Å": {"Ir–C": 1.915}, "bond_order": 0.83, "relaxed_force_constant_N_per_m": 304, "ligand's_intrinsic_charge_e": -0.15, "ligand's_Bader_charge_e": -0.15, "electronic_energy_to_part_the_unrelaxed_fragments_kJ_per_mol": 181, "their_relaxation_afterwards_kJ_per_mol": {"the rest": -25, "the ligand": -1}}, "ceilings_on_the_rate": {"method": "A rough ceiling, as no path was searched: the equilibrium constant, times the rate at which the two products would rejoin if every collision of hard spheres 5 Å across did so, and at most kT/h. A barrier to rejoining, a change of spin or the need to line up makes the real rate lower, perhaps by powers of ten. It's the forward rate alone, in the high-pressure limit, so a small molecule at a reactor's pressure can be far slower, and a surface far faster. The rates aren't checked against measurements, and an error of 10 kJ/mol changes one 8-fold at 300 °C. The methods share their entropies, whose error can be tenfold too, and isn't in the spread.", "200 °C": {"log10_of_the_rate_per_s": {"ωB97M-V": 4.9, "PBE0-D3(BJ)": 2.3, "r²SCAN-D4": 1.7, "ωB97M(2)": 4.3, "CCSD(T)": 5.7}, "spread_across_methods_in_powers_of_ten": 4.0, "in_ωB97M-V": {"set_by": "the products' parting", "ΔH_kJ_per_mol": 122, "log10_of_the_prefactor_of_exp(−ΔH/RT)_per_s": 18.4}}, "300 °C": {"log10_of_the_rate_per_s": {"ωB97M-V": 7.3, "PBE0-D3(BJ)": 5.1, "r²SCAN-D4": 4.6, "ωB97M(2)": 6.7, "CCSD(T)": 7.9}, "spread_across_methods_in_powers_of_ten": 3.3, "in_ωB97M-V": {"set_by": "the products' parting", "ΔH_kJ_per_mol": 121, "log10_of_the_prefactor_of_exp(−ΔH/RT)_per_s": 18.3}}, "400 °C": {"log10_of_the_rate_per_s": {"ωB97M-V": 8.9, "PBE0-D3(BJ)": 7.1, "r²SCAN-D4": 6.6, "ωB97M(2)": 8.5, "CCSD(T)": 9.5}, "spread_across_methods_in_powers_of_ten": 2.8, "in_ωB97M-V": {"set_by": "the products' parting", "ΔH_kJ_per_mol": 120, "log10_of_the_prefactor_of_exp(−ΔH/RT)_per_s": 18.3}}}, "species": [{"species": "Ir(CO)4", "name": "tetracarbonyliridium", "formula": "C4IrO4", "spin": "doublet", "⟨S²⟩_in_ωB97M-V": 0.76, "starts_relaxed": {"by the learned potential": 16, "by DFT, until clearly higher": 1}, "in_PBE0-D3(BJ)": {"bonds_to_the_centre": [{"ligand": "CO", "count": 4, "distances_Å": {"Ir–C": 1.915}, "bond_order": 0.83, "relaxed_force_constant_N_per_m": 304, "ligand's_intrinsic_charge_e": -0.15}], "angles_degrees": {"C–Ir–C": [93, 94, 152]}, "centre's_charge_e": {"intrinsic": 0.58, "Bader": 0.58}, "centre's_intrinsic_spin_population": 0.04, "dipole_moment_D": 0.01, "highest_filled_level_eV": -5.67, "orbital_gap_eV": 2.0, "zero_point_energy_kJ_per_mol": 86.8, "entropy_at_298_K_J_per_mol_K": 410, "strongest_harmonic_infrared_bands_[cm⁻¹,km/mol]": [[437, 53], [495, 14], [556, 124], [2102, 3470], [2112, 261]], "atoms_Å": "Ir 0.000 0.000 0.000; C 0.187 1.856 -0.434; O 0.294 2.959 -0.696; C -1.488 0.300 1.166; O -2.371 0.473 1.864; C 1.852 -0.381 -0.302; O 2.953 -0.611 -0.475; C -0.552 -1.783 -0.423; O -0.882 -2.843 -0.677"}}, {"species": "Ir(CO)3", "name": "tricarbonyliridium", "formula": "C3IrO3", "spin": "doublet", "⟨S²⟩_in_ωB97M-V": 0.756, "starts_relaxed": {"by the learned potential": 16, "by DFT, until clearly higher": 5}, "in_PBE0-D3(BJ)": {"bonds_to_the_centre": [{"ligand": "CO", "count": 2, "distances_Å": {"Ir–C": 1.917}, "bond_order": 0.89, "relaxed_force_constant_N_per_m": 290, "ligand's_intrinsic_charge_e": -0.11}, {"ligand": "CO", "count": 1, "distances_Å": {"Ir–C": 1.842}, "bond_order": 1.1, "relaxed_force_constant_N_per_m": 398, "ligand's_intrinsic_charge_e": -0.07}], "angles_degrees": {"C–Ir–C": [98, 164]}, "centre's_charge_e": {"intrinsic": 0.28, "Bader": 0.41}, "centre's_intrinsic_spin_population": 0.43, "dipole_moment_D": 0.43, "highest_filled_level_eV": -6.28, "orbital_gap_eV": 2.72, "zero_point_energy_kJ_per_mol": 63.7, "entropy_at_298_K_J_per_mol_K": 375, "strongest_harmonic_infrared_bands_[cm⁻¹,km/mol]": [[425, 59], [491, 44], [547, 44], [2099, 1990], [2115, 868]], "atoms_Å": "Ir 0.000 0.000 0.000; C -0.211 -1.859 0.420; O -0.384 -2.953 0.678; C -1.748 0.525 0.251; O -2.830 0.850 0.407; C 0.728 1.704 -0.494; O 1.114 2.734 -0.781"}}, {"species": "CO", "name": "carbon monoxide", "formula": "CO", "smiles": "[C-]#[O+]", "spin": "singlet"}], "run_times": ["search over shapes, conformers and spins, with the learned potential OrbMol-v2, 3 runs (2 to 9 atoms): 11 to 33 s each on 4 vCPUs (AMD EPYC, Intel Xeon).", "PBE0-D3(BJ) relaxations and vibrations, in the DFT code (9 atoms): 451 s on 8 vCPUs (AMD EPYC).", "single points in four functionals, with PBE0's charges and bond orders, in the DFT code (9 atoms): 74 s on 8 vCPUs (AMD EPYC).", "PBE0-D3(BJ) relaxations and vibrations, in the DFT code, 2 runs (2 to 7 atoms): 6 to 1,869 s each on 4 vCPUs (AMD EPYC).", "single points in four functionals, with PBE0's charges and bond orders, in the DFT code, 2 runs (2 to 7 atoms): 9 to 130 s each on 4 vCPUs (AMD EPYC).", "PBE0 single points without and with spin–orbit coupling, in the DFT code, 3 runs (2 to 9 atoms): 3 to 44 s each on 4 vCPUs (AMD EPYC).", "CCSD(T) in a triple-zeta basis, and MP2 in a quadruple-zeta one, in the DFT code, in which at least one calculation stopped for want of memory (9 atoms): 193 s on 16 vCPUs (AMD EPYC).", "CCSD(T) in a triple-zeta basis, and MP2 in a quadruple-zeta one, in the DFT code (9 atoms): 580 s on 32 vCPUs (AMD EPYC).", "CCSD(T) in a triple-zeta basis, and MP2 in a quadruple-zeta one, in the DFT code (7 atoms): 354 s on 16 vCPUs (AMD EPYC).", "CCSD(T) in a triple-zeta basis, and MP2 in a quadruple-zeta one, in the DFT code (2 atoms): 3 s on 4 vCPUs (AMD EPYC).", "PBE0-D3(BJ) single points of the two unrelaxed fragments, in the DFT code (7 atoms): 8 s on 4 vCPUs (AMD EPYC)."]}